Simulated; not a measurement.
{"series": "On α-AlF₃(11-20), one Al atom takes one Br after another", "what_changes": "their number", "about": "These values are gathered from the members' own records, and the series may have further members that aren't given here. A pair of members is compared in the methods that have both. The methods disagree on it if two put it in opposite orders, each by more than any stated margin, and it's otherwise too close to tell if one is within that margin. Signs are counted likewise. A percentage is null where the mean size is within the margin. Agreement between methods doesn't show that they're right.", "quantities": [{"quantity": "the energy to take up the last ligand from its acid, in eV", "methods_and_checks": ["A model of a step in thermal atomic layer etching. Materials and reagents are varied systematically, so this pair needn't be a known or workable etch. Each value is the energy of its equation's right side less the left, so a large positive one is a very unfavourable step. What isn't in square brackets is a gas. Each gas is the one written molecule, though some would condense or form dimers, as those of Al and Ga do strongly. Plane-wave PAW DFT, with no zero-point terms. Learned potentials proposed the structures, r²SCAN+rVV10 converged them, and any other method is a single point on those. RPBE has no dispersion term, so can put a state that dispersion binds, as it does a large adsorbed molecule, far too high. This sort missed our check against the temperatures at which chlorosilanes and TiCl₄ begin to etch fluoride powders, which tests only an order. Over 17 cases, the energy of an atom's whole removal from one flat face in r²SCAN+rVV10 put 28 of 38 like pairs (74%) in the measured order, where the mark was 75% and chance gives 50%. Those cases rest on seven slabs, and no other ligand or sort of surface was tested. With two or more ligands on the atom, one search alone can miss a far lower form. "], "members": [{"member": "1", "note": "[surface] + HBr → [Al with 1 Br] + HF.", "r²SCAN+rVV10": 0.27, "HSE06-D3(BJ)": 0.15, "rev-vdW-DF2": 0.29, "RPBE": 0.42, "ωB97M-V": 0.23}, {"member": "2", "note": "[Al with 1 Br] + HBr → [Al with 2 Br] + HF. With 2 Br, a ligand is mainly bonded to a neighbouring Al atom. By a learned potential, the surface with 2 Br on its Al atom and 2 F fewer is metastable by about 0.6 eV.", "r²SCAN+rVV10": 0.79, "HSE06-D3(BJ)": 0.68, "rev-vdW-DF2": 0.81, "RPBE": 1.05, "ωB97M-V": 0.76}, {"member": "3", "note": "[Al with 2 Br] + HBr → [Al with 3 Br] + HF. With 2 Br, a ligand is mainly bonded to a neighbouring Al atom. With 3 Br, a ligand is mainly bonded to a neighbouring Al atom. By a learned potential, the surface with 3 Br on its Al atom and 3 F fewer is metastable by about 0.9 eV.", "r²SCAN+rVV10": 0.65, "HSE06-D3(BJ)": 0.43, "rev-vdW-DF2": 0.63, "RPBE": 0.76, "ωB97M-V": 0.58}], "agreement": {"margin": 0.03, "all methods but RPBE": {"on_each_member's_sign": {"agree": 3, "disagree": 0}, "on_each_pair's_order": {"agree": 3, "disagree": 0}}, "all methods": {"on_each_member's_sign": {"agree": 3, "disagree": 0}, "on_each_pair's_order": {"agree": 3, "disagree": 0}}, "HSE06-D3(BJ) against r²SCAN+rVV10": {"on_each_member's_sign": {"agree": 3, "disagree": 0}, "on_each_pair's_order": {"agree": 3, "disagree": 0}, "mean_difference": -0.15, "mean_absolute_difference_as_percent_of_the_mean_size": 26.3, "mean_absolute_difference_in_changes_between_members_as_percent_of_their_mean_size": 21.2}, "rev-vdW-DF2 against r²SCAN+rVV10": {"on_each_member's_sign": {"agree": 3, "disagree": 0}, "on_each_pair's_order": {"agree": 3, "disagree": 0}, "mean_difference": 0.00667, "mean_absolute_difference_as_percent_of_the_mean_size": 3.5, "mean_absolute_difference_in_changes_between_members_as_percent_of_their_mean_size": 7.7}, "ωB97M-V against r²SCAN+rVV10": {"on_each_member's_sign": {"agree": 3, "disagree": 0}, "on_each_pair's_order": {"agree": 3, "disagree": 0}, "mean_difference": -0.0467, "mean_absolute_difference_as_percent_of_the_mean_size": 8.2, "mean_absolute_difference_in_changes_between_members_as_percent_of_their_mean_size": 7.7}, "RPBE against r²SCAN+rVV10": {"on_each_member's_sign": {"agree": 3, "disagree": 0}, "on_each_pair's_order": {"agree": 3, "disagree": 0}, "mean_difference": 0.173, "mean_absolute_difference_as_percent_of_the_mean_size": 30.4, "mean_absolute_difference_in_changes_between_members_as_percent_of_their_mean_size": 28.8}}}, {"quantity": "the energy for the atom to leave with its ligands, in eV", "methods_and_checks": ["A model of a step in thermal atomic layer etching. Materials and reagents are varied systematically, so this pair needn't be a known or workable etch. Each value is the energy of its equation's right side less the left, so a large positive one is a very unfavourable step. What isn't in square brackets is a gas. Each gas is the one written molecule, though some would condense or form dimers, as those of Al and Ga do strongly. Plane-wave PAW DFT, with no zero-point terms. Learned potentials proposed the structures, r²SCAN+rVV10 converged them, and any other method is a single point on those. RPBE has no dispersion term, so can put a state that dispersion binds, as it does a large adsorbed molecule, far too high. This sort missed our check against the temperatures at which chlorosilanes and TiCl₄ begin to etch fluoride powders, which tests only an order. Over 17 cases, the energy of an atom's whole removal from one flat face in r²SCAN+rVV10 put 28 of 38 like pairs (74%) in the measured order, where the mark was 75% and chance gives 50%. Those cases rest on seven slabs, and no other ligand or sort of surface was tested. With two or more ligands on the atom, one search alone can miss a far lower form. "], "members": [{"member": "1", "note": "[Al with 1 Br] → [vacancy] + AlF₂Br. In r²SCAN+rVV10 the vacancy can heal by 0.9 eV.", "r²SCAN+rVV10": 4.22, "HSE06-D3(BJ)": 3.9, "rev-vdW-DF2": 3.48, "RPBE": 2.0, "ωB97M-V": 4.04}, {"member": "2", "note": "[Al with 2 Br] → [vacancy] + AlFBr₂. With 2 Br, a ligand is mainly bonded to a neighbouring Al atom. By a learned potential, the surface with 2 Br on its Al atom and 2 F fewer is metastable by about 0.6 eV. In r²SCAN+rVV10 the vacancy can heal by 0.9 eV.", "r²SCAN+rVV10": 3.66, "HSE06-D3(BJ)": 3.35, "rev-vdW-DF2": 2.91, "RPBE": 1.15, "ωB97M-V": 3.5}, {"member": "3", "note": "[Al with 3 Br] → [vacancy] + AlBr₃. With 3 Br, a ligand is mainly bonded to a neighbouring Al atom. By a learned potential, the surface with 3 Br on its Al atom and 3 F fewer is metastable by about 0.9 eV. In r²SCAN+rVV10 the vacancy can heal by 0.9 eV.", "r²SCAN+rVV10": 3.24, "HSE06-D3(BJ)": 3.03, "rev-vdW-DF2": 2.52, "RPBE": 0.59, "ωB97M-V": 3.14}], "agreement": {"margin": 0.03, "all methods but RPBE": {"on_each_member's_sign": {"agree": 3, "disagree": 0}, "on_each_pair's_order": {"agree": 3, "disagree": 0}}, "all methods": {"on_each_member's_sign": {"agree": 3, "disagree": 0}, "on_each_pair's_order": {"agree": 3, "disagree": 0}}, "HSE06-D3(BJ) against r²SCAN+rVV10": {"on_each_member's_sign": {"agree": 3, "disagree": 0}, "on_each_pair's_order": {"agree": 3, "disagree": 0}, "mean_difference": -0.28, "mean_absolute_difference_as_percent_of_the_mean_size": 7.6, "mean_absolute_difference_in_changes_between_members_as_percent_of_their_mean_size": 11.2}, "rev-vdW-DF2 against r²SCAN+rVV10": {"on_each_member's_sign": {"agree": 3, "disagree": 0}, "on_each_pair's_order": {"agree": 3, "disagree": 0}, "mean_difference": -0.737, "mean_absolute_difference_as_percent_of_the_mean_size": 19.9, "mean_absolute_difference_in_changes_between_members_as_percent_of_their_mean_size": 3.1}, "ωB97M-V against r²SCAN+rVV10": {"on_each_member's_sign": {"agree": 3, "disagree": 0}, "on_each_pair's_order": {"agree": 3, "disagree": 0}, "mean_difference": -0.147, "mean_absolute_difference_as_percent_of_the_mean_size": 4.0, "mean_absolute_difference_in_changes_between_members_as_percent_of_their_mean_size": 8.2}, "RPBE against r²SCAN+rVV10": {"on_each_member's_sign": {"agree": 3, "disagree": 0}, "on_each_pair's_order": {"agree": 3, "disagree": 0}, "mean_difference": -2.46, "mean_absolute_difference_as_percent_of_the_mean_size": 66.4, "mean_absolute_difference_in_changes_between_members_as_percent_of_their_mean_size": 43.9}}}, {"quantity": "the energy of the whole removal from this site, in eV", "methods_and_checks": ["A model of a step in thermal atomic layer etching. Materials and reagents are varied systematically, so this pair needn't be a known or workable etch. Each value is the energy of its equation's right side less the left, so a large positive one is a very unfavourable step. What isn't in square brackets is a gas. Each gas is the one written molecule, though some would condense or form dimers, as those of Al and Ga do strongly. Plane-wave PAW DFT, with no zero-point terms. Learned potentials proposed the structures, r²SCAN+rVV10 converged them, and any other method is a single point on those. RPBE has no dispersion term, so can put a state that dispersion binds, as it does a large adsorbed molecule, far too high. This sort missed our check against the temperatures at which chlorosilanes and TiCl₄ begin to etch fluoride powders, which tests only an order. Over 17 cases, the energy of an atom's whole removal from one flat face in r²SCAN+rVV10 put 28 of 38 like pairs (74%) in the measured order, where the mark was 75% and chance gives 50%. Those cases rest on seven slabs, and no other ligand or sort of surface was tested. With two or more ligands on the atom, one search alone can miss a far lower form. "], "members": [{"member": "1", "note": "[surface] + HBr → [vacancy] + AlF₂Br + HF. In r²SCAN+rVV10 the vacancy can heal by 0.9 eV.", "r²SCAN+rVV10": 4.5, "HSE06-D3(BJ)": 4.05, "rev-vdW-DF2": 3.77, "RPBE": 2.42, "ωB97M-V": 4.27}, {"member": "2", "note": "[surface] + 2 HBr → [vacancy] + AlFBr₂ + 2 HF. In r²SCAN+rVV10 the vacancy can heal by 0.9 eV.", "r²SCAN+rVV10": 4.72, "HSE06-D3(BJ)": 4.18, "rev-vdW-DF2": 4.01, "RPBE": 2.62, "ωB97M-V": 4.49}, {"member": "3", "note": "[surface] + 3 HBr → [vacancy] + AlBr₃ + 3 HF. In r²SCAN+rVV10 the vacancy can heal by 0.9 eV.", "r²SCAN+rVV10": 4.95, "HSE06-D3(BJ)": 4.3, "rev-vdW-DF2": 4.25, "RPBE": 2.83, "ωB97M-V": 4.71}], "agreement": {"margin": 0.03, "all methods but RPBE": {"on_each_member's_sign": {"agree": 3, "disagree": 0}, "on_each_pair's_order": {"agree": 3, "disagree": 0}}, "all methods": {"on_each_member's_sign": {"agree": 3, "disagree": 0}, "on_each_pair's_order": {"agree": 3, "disagree": 0}}, "HSE06-D3(BJ) against r²SCAN+rVV10": {"on_each_member's_sign": {"agree": 3, "disagree": 0}, "on_each_pair's_order": {"agree": 3, "disagree": 0}, "mean_difference": -0.547, "mean_absolute_difference_as_percent_of_the_mean_size": 11.6, "mean_absolute_difference_in_changes_between_members_as_percent_of_their_mean_size": 44.4}, "rev-vdW-DF2 against r²SCAN+rVV10": {"on_each_member's_sign": {"agree": 3, "disagree": 0}, "on_each_pair's_order": {"agree": 3, "disagree": 0}, "mean_difference": -0.713, "mean_absolute_difference_as_percent_of_the_mean_size": 15.1, "mean_absolute_difference_in_changes_between_members_as_percent_of_their_mean_size": 6.7}, "ωB97M-V against r²SCAN+rVV10": {"on_each_member's_sign": {"agree": 3, "disagree": 0}, "on_each_pair's_order": {"agree": 3, "disagree": 0}, "mean_difference": -0.233, "mean_absolute_difference_as_percent_of_the_mean_size": 4.9, "mean_absolute_difference_in_changes_between_members_as_percent_of_their_mean_size": 2.2}, "RPBE against r²SCAN+rVV10": {"on_each_member's_sign": {"agree": 3, "disagree": 0}, "on_each_pair's_order": {"agree": 3, "disagree": 0}, "mean_difference": -2.1, "mean_absolute_difference_as_percent_of_the_mean_size": 44.5, "mean_absolute_difference_in_changes_between_members_as_percent_of_their_mean_size": 8.9}}}, {"quantity": "the energy of the whole removal from the bulk crystal, in eV", "methods_and_checks": ["A model of a step in thermal atomic layer etching. Materials and reagents are varied systematically, so this pair needn't be a known or workable etch. Each value is the energy of its equation's right side less the left, so a large positive one is a very unfavourable step. What isn't in square brackets is a gas. Each gas is the one written molecule, though some would condense or form dimers, as those of Al and Ga do strongly. Plane-wave PAW DFT, with no zero-point terms. Learned potentials proposed the structures, r²SCAN+rVV10 converged them, and any other method is a single point on those. RPBE has no dispersion term, so can put a state that dispersion binds, as it does a large adsorbed molecule, far too high. This sort missed our check against the temperatures at which chlorosilanes and TiCl₄ begin to etch fluoride powders, which tests only an order. Over 17 cases, the energy of an atom's whole removal from one flat face in r²SCAN+rVV10 put 28 of 38 like pairs (74%) in the measured order, where the mark was 75% and chance gives 50%. Those cases rest on seven slabs, and no other ligand or sort of surface was tested. With two or more ligands on the atom, one search alone can miss a far lower form. "], "members": [{"member": "1", "note": "[Al's share of the crystal] + HBr → AlF₂Br + HF.", "r²SCAN+rVV10": 3.65, "HSE06-D3(BJ)": 3.28, "rev-vdW-DF2": 3.07, "RPBE": 2.0, "ωB97M-V": 3.47}, {"member": "2", "note": "[Al's share of the crystal] + 2 HBr → AlFBr₂ + 2 HF.", "r²SCAN+rVV10": 3.87, "HSE06-D3(BJ)": 3.41, "rev-vdW-DF2": 3.32, "RPBE": 2.2, "ωB97M-V": 3.69}, {"member": "3", "note": "[Al's share of the crystal] + 3 HBr → AlBr₃ + 3 HF.", "r²SCAN+rVV10": 4.1, "HSE06-D3(BJ)": 3.52, "rev-vdW-DF2": 3.56, "RPBE": 2.4, "ωB97M-V": 3.91}], "agreement": {"margin": 0.03, "all methods but RPBE": {"on_each_member's_sign": {"agree": 3, "disagree": 0}, "on_each_pair's_order": {"agree": 3, "disagree": 0}}, "all methods": {"on_each_member's_sign": {"agree": 3, "disagree": 0}, "on_each_pair's_order": {"agree": 3, "disagree": 0}}, "HSE06-D3(BJ) against r²SCAN+rVV10": {"on_each_member's_sign": {"agree": 3, "disagree": 0}, "on_each_pair's_order": {"agree": 3, "disagree": 0}, "mean_difference": -0.47, "mean_absolute_difference_as_percent_of_the_mean_size": 12.1, "mean_absolute_difference_in_changes_between_members_as_percent_of_their_mean_size": 46.7}, "rev-vdW-DF2 against r²SCAN+rVV10": {"on_each_member's_sign": {"agree": 3, "disagree": 0}, "on_each_pair's_order": {"agree": 3, "disagree": 0}, "mean_difference": -0.557, "mean_absolute_difference_as_percent_of_the_mean_size": 14.4, "mean_absolute_difference_in_changes_between_members_as_percent_of_their_mean_size": 8.9}, "ωB97M-V against r²SCAN+rVV10": {"on_each_member's_sign": {"agree": 3, "disagree": 0}, "on_each_pair's_order": {"agree": 3, "disagree": 0}, "mean_difference": -0.183, "mean_absolute_difference_as_percent_of_the_mean_size": 4.7, "mean_absolute_difference_in_changes_between_members_as_percent_of_their_mean_size": 2.2}, "RPBE against r²SCAN+rVV10": {"on_each_member's_sign": {"agree": 3, "disagree": 0}, "on_each_pair's_order": {"agree": 3, "disagree": 0}, "mean_difference": -1.67, "mean_absolute_difference_as_percent_of_the_mean_size": 43.2, "mean_absolute_difference_in_changes_between_members_as_percent_of_their_mean_size": 11.1}}}, {"quantity": "the energy to take up the last ligand from another reagent, in eV", "methods_and_checks": ["A model of a step in thermal atomic layer etching. Materials and reagents are varied systematically, so this pair needn't be a known or workable etch. Each value is the energy of its equation's right side less the left, so a large positive one is a very unfavourable step. What isn't in square brackets is a gas. Each gas is the one written molecule, though some would condense or form dimers, as those of Al and Ga do strongly. Plane-wave PAW DFT, with no zero-point terms. Learned potentials proposed the structures, r²SCAN+rVV10 converged them, and any other method is a single point on those. RPBE has no dispersion term, so can put a state that dispersion binds, as it does a large adsorbed molecule, far too high. This sort missed our check against the temperatures at which chlorosilanes and TiCl₄ begin to etch fluoride powders, which tests only an order. Over 17 cases, the energy of an atom's whole removal from one flat face in r²SCAN+rVV10 put 28 of 38 like pairs (74%) in the measured order, where the mark was 75% and chance gives 50%. Those cases rest on seven slabs, and no other ligand or sort of surface was tested. With two or more ligands on the atom, one search alone can miss a far lower form. "], "members": [{"member": "1", "note": "[surface] + SiBr₄ → [Al with 1 Br] + SiFBr₃.", "r²SCAN+rVV10": -0.28, "HSE06-D3(BJ)": -0.26, "rev-vdW-DF2": -0.19, "RPBE": -0.03, "ωB97M-V": -0.31}, {"member": "2", "note": "[Al with 1 Br] + SiBr₄ → [Al with 2 Br] + SiFBr₃. With 2 Br, a ligand is mainly bonded to a neighbouring Al atom. By a learned potential, the surface with 2 Br on its Al atom and 2 F fewer is metastable by about 0.6 eV.", "r²SCAN+rVV10": 0.24, "HSE06-D3(BJ)": 0.28, "rev-vdW-DF2": 0.33, "RPBE": 0.6, "ωB97M-V": 0.23}, {"member": "3", "note": "[Al with 2 Br] + SiBr₄ → [Al with 3 Br] + SiFBr₃. With 2 Br, a ligand is mainly bonded to a neighbouring Al atom. With 3 Br, a ligand is mainly bonded to a neighbouring Al atom. By a learned potential, the surface with 3 Br on its Al atom and 3 F fewer is metastable by about 0.9 eV.", "r²SCAN+rVV10": 0.1, "HSE06-D3(BJ)": 0.03, "rev-vdW-DF2": 0.15, "RPBE": 0.31, "ωB97M-V": 0.04}], "agreement": {"margin": 0.03, "all methods but RPBE": {"on_each_member's_sign": {"agree": 2, "disagree": 0, "too_close_to_tell": 1}, "on_each_pair's_order": {"agree": 3, "disagree": 0}}, "all methods": {"on_each_member's_sign": {"agree": 1, "disagree": 0, "too_close_to_tell": 2}, "on_each_pair's_order": {"agree": 3, "disagree": 0}}, "HSE06-D3(BJ) against r²SCAN+rVV10": {"on_each_member's_sign": {"agree": 2, "disagree": 0, "too_close_to_tell": 1}, "on_each_pair's_order": {"agree": 3, "disagree": 0}, "mean_difference": -0.00333, "mean_absolute_difference_as_percent_of_the_mean_size": 21.0, "mean_absolute_difference_in_changes_between_members_as_percent_of_their_mean_size": 21.2}, "rev-vdW-DF2 against r²SCAN+rVV10": {"on_each_member's_sign": {"agree": 3, "disagree": 0}, "on_each_pair's_order": {"agree": 3, "disagree": 0}, "mean_difference": 0.0767, "mean_absolute_difference_as_percent_of_the_mean_size": 37.1, "mean_absolute_difference_in_changes_between_members_as_percent_of_their_mean_size": 7.7}, "ωB97M-V against r²SCAN+rVV10": {"on_each_member's_sign": {"agree": 3, "disagree": 0}, "on_each_pair's_order": {"agree": 3, "disagree": 0}, "mean_difference": -0.0333, "mean_absolute_difference_as_percent_of_the_mean_size": 16.1, "mean_absolute_difference_in_changes_between_members_as_percent_of_their_mean_size": 9.6}, "RPBE against r²SCAN+rVV10": {"on_each_member's_sign": {"agree": 2, "disagree": 0, "too_close_to_tell": 1}, "on_each_pair's_order": {"agree": 3, "disagree": 0}, "mean_difference": 0.273, "mean_absolute_difference_as_percent_of_the_mean_size": 132.3, "mean_absolute_difference_in_changes_between_members_as_percent_of_their_mean_size": 28.8}}}, {"quantity": "the energy of the whole removal from this site by that reagent, in eV", "methods_and_checks": ["A model of a step in thermal atomic layer etching. Materials and reagents are varied systematically, so this pair needn't be a known or workable etch. Each value is the energy of its equation's right side less the left, so a large positive one is a very unfavourable step. What isn't in square brackets is a gas. Each gas is the one written molecule, though some would condense or form dimers, as those of Al and Ga do strongly. Plane-wave PAW DFT, with no zero-point terms. Learned potentials proposed the structures, r²SCAN+rVV10 converged them, and any other method is a single point on those. RPBE has no dispersion term, so can put a state that dispersion binds, as it does a large adsorbed molecule, far too high. This sort missed our check against the temperatures at which chlorosilanes and TiCl₄ begin to etch fluoride powders, which tests only an order. Over 17 cases, the energy of an atom's whole removal from one flat face in r²SCAN+rVV10 put 28 of 38 like pairs (74%) in the measured order, where the mark was 75% and chance gives 50%. Those cases rest on seven slabs, and no other ligand or sort of surface was tested. With two or more ligands on the atom, one search alone can miss a far lower form. "], "members": [{"member": "1", "note": "[surface] + SiBr₄ → [vacancy] + AlF₂Br + SiFBr₃. In r²SCAN+rVV10 the vacancy can heal by 0.9 eV.", "r²SCAN+rVV10": 3.95, "HSE06-D3(BJ)": 3.64, "rev-vdW-DF2": 3.29, "RPBE": 1.97, "ωB97M-V": 3.73}, {"member": "2", "note": "[surface] + 2 SiBr₄ → [vacancy] + AlFBr₂ + 2 SiFBr₃. In r²SCAN+rVV10 the vacancy can heal by 0.9 eV.", "r²SCAN+rVV10": 3.62, "HSE06-D3(BJ)": 3.37, "rev-vdW-DF2": 3.05, "RPBE": 1.71, "ωB97M-V": 3.42}, {"member": "3", "note": "[surface] + 3 SiBr₄ → [vacancy] + AlBr₃ + 3 SiFBr₃. In r²SCAN+rVV10 the vacancy can heal by 0.9 eV.", "r²SCAN+rVV10": 3.3, "HSE06-D3(BJ)": 3.08, "rev-vdW-DF2": 2.81, "RPBE": 1.46, "ωB97M-V": 3.11}], "agreement": {"margin": 0.03, "all methods but RPBE": {"on_each_member's_sign": {"agree": 3, "disagree": 0}, "on_each_pair's_order": {"agree": 3, "disagree": 0}}, "all methods": {"on_each_member's_sign": {"agree": 3, "disagree": 0}, "on_each_pair's_order": {"agree": 3, "disagree": 0}}, "HSE06-D3(BJ) against r²SCAN+rVV10": {"on_each_member's_sign": {"agree": 3, "disagree": 0}, "on_each_pair's_order": {"agree": 3, "disagree": 0}, "mean_difference": -0.26, "mean_absolute_difference_as_percent_of_the_mean_size": 7.2, "mean_absolute_difference_in_changes_between_members_as_percent_of_their_mean_size": 13.8}, "rev-vdW-DF2 against r²SCAN+rVV10": {"on_each_member's_sign": {"agree": 3, "disagree": 0}, "on_each_pair's_order": {"agree": 3, "disagree": 0}, "mean_difference": -0.573, "mean_absolute_difference_as_percent_of_the_mean_size": 15.8, "mean_absolute_difference_in_changes_between_members_as_percent_of_their_mean_size": 26.2}, "ωB97M-V against r²SCAN+rVV10": {"on_each_member's_sign": {"agree": 3, "disagree": 0}, "on_each_pair's_order": {"agree": 3, "disagree": 0}, "mean_difference": -0.203, "mean_absolute_difference_as_percent_of_the_mean_size": 5.6, "mean_absolute_difference_in_changes_between_members_as_percent_of_their_mean_size": 4.6}, "RPBE against r²SCAN+rVV10": {"on_each_member's_sign": {"agree": 3, "disagree": 0}, "on_each_pair's_order": {"agree": 3, "disagree": 0}, "mean_difference": -1.91, "mean_absolute_difference_as_percent_of_the_mean_size": 52.7, "mean_absolute_difference_in_changes_between_members_as_percent_of_their_mean_size": 21.5}}}]}